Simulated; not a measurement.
{"formula": "CaSnSiO5", "space_group": "C2/c", "property": "the electronic and static permittivities, Born charges and optical vibrations at Γ", "method": {"name": "the dielectric response, starting from the crystal as relaxed in PBE0", "program": "our DFT code", "run_in": "PBE0", "by_quantity": ["birefringence: PBE0, of the electrons alone, at long wavelengths; in size", "refractive index: PBE0, of the electrons alone, at long wavelengths"], "in_general": "Perturbation theory gives the electronic permittivity and, except in most magnets, the Born charges. Where it can't take the ground state's functional, another stands in. Harmonic vibrations give the ions' part. Against measurements, r²SCAN's electronic permittivity was typically 5% off (HSE06's 2%), at worst 31% high or 66% low, and the top frequency 3%. Across 120 crystals, r²SCAN's static permittivity was typically 4% off below 20, and 21% above. Our DFT code gives the electrons' response and force constants. A repeat uses VASP. Our own scripts take slopes where runs give only forces or Berry phases, impose symmetry and sum rules, find the modes, and apply Gonze and Lee's formulas.", "caveats": ["Our DFT code calculated the response to a field and the vibrations at Γ by perturbation theory in PBE0, for the relaxed crystal. The force constants come from a coarser k-mesh than usual, and are corrected by the change that r²SCAN shows between the two. The field's k-mesh was a little too coarse. So the response is corrected by two thirds of the change that r²SCAN shows from that mesh to a converged one, since HSE06's electronic permittivity changed by about that share in our tests.", "Those differ slightly, which adds to the error of any difference between the runs, and can by itself fail a check."]}, "structure": {"cell": {"a": 6.717, "b": 8.883, "c": 7.192, "beta": 113.69}, "sites": [["Ca", "4e", 0, 0.3359, 0.25], ["Sn", "4a", 0, 0, 0], ["Si", "4e", 0, 0.6808, 0.25], ["O", "4e", 0, 0.0862, 0.25], ["O", "8f", 0.107, 0.2135, 0.6271], ["O", "8f", 0.1761, 0.4343, 0.9098]], "relaxed_in": "PBE0", "starting_structure": "a measured one from the Crystallography Open Database"}, "values": {"electronic_permittivity": 3.08, "static_permittivity": 16.6, "refractive_index": 1.756, "birefringence": 0.045, "lowest_optical_vibration_at_Γ_in_cm⁻¹": 25, "highest_vibration_at_Γ_without_the_longitudinal_shift_in_cm⁻¹": 968, "highest_vibration_at_Γ_with_the_longitudinal_shift_in_cm⁻¹": 1015}, "notes_on_the_results": {"notes": ["Our DFT code calculated the response to a field and the vibrations at Γ by perturbation theory in PBE0, for the relaxed crystal. The force constants come from a coarser k-mesh than usual, and are corrected by the change that r²SCAN shows between the two. The field's k-mesh was a little too coarse. So the response is corrected by two thirds of the change that r²SCAN shows from that mesh to a converged one, since HSE06's electronic permittivity changed by about that share in our tests. Uncorrected, its mean is 3.07.", "Electronic permittivity ε∞, with the ions held: 3.17 along b, and from 3.01 to 3.07 in the plane of a and c, with a mean of 3.08. Well below the gap and above the vibrations, the mean gives a refractive index of 1.756, and the birefringence is 0.045.", "Born charges in e, as means over directions: Ca +2.45 (principal values +2.14, +2.44 and +2.78), Sn +4.15, Si +3.24 (principal values +2.99, +3.17 and +3.56), O1 −1.96 (principal values −2.60, −1.97 and −1.32), O2 −1.96 (principal values −2.70, −1.67 and −1.50), O3 −1.98 (principal values −2.88, −1.67 and −1.40).", "Static permittivity, with the ions free and the cell held: 8.46 along b, and from 10.4 to 31.0 in the plane of a and c, with a mean of 16.6. Of the 13.5 that the ions add to the mean, 7.72 comes from the vibration at 53 cm⁻¹ (kinetic energy 80% Ca and 14% Sn). The polar vibrations' mean frequency, weighted by what each adds and taken over inverse squares, is 69 cm⁻¹.", "Optical vibrations at Γ, without the longitudinal shift, run from 25 to 968 cm⁻¹, and number 45. The lowest one's kinetic energy is 81% Ca and 18% O, and the highest one's 69% O and 31% Si. With the field that a long polar wave brings, the highest frequency in any direction is 1015 cm⁻¹, and that vibration's kinetic energy is 57% O and 41% Si."]}, "run_times": {"this_calculation": ["Our DFT code, PBE0 DFPT Γ-point phonons with their ground state (16 atoms, 3×3×3 k-mesh): 13 min on 16 vCPUs (AMD EPYC).", "Our DFT code, r²SCAN DFPT Γ-point phonons with their ground state, 2 runs (16 atoms): 14 s (48 k-points) and 32 s (3×3×3 k-mesh) on 16 vCPUs.", "Our DFT code, PBE0 single point (16 atoms, 16 k-points): 11 s on 16 vCPUs (Intel Xeon).", "Our DFT code, PBE0 DFPT permittivity and Born charges with their ground state (16 atoms, 16 k-points): 2.7 min on 16 vCPUs (Intel Xeon).", "Our DFT code, r²SCAN DFPT permittivity and Born charges with their ground state (16 atoms, 16 k-points): 26 s on 16 vCPUs (Intel Xeon).", "Our DFT code, r²SCAN DFPT permittivity and Born charges with their ground state (16 atoms, 48 k-points, further k-points of its own for the field's response): 36 s on 16 vCPUs (Intel Xeon).", "Together these used 4.8 vCPU-hours."]}}